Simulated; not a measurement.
{"formula": "W5B21", "space_group": "P6_3/m", "property": "the elastic constants, and the bulk, shear and Young's moduli, in a hybrid", "method": {"name": "small strains in a hybrid, starting from the crystal as relaxed in HSEsol", "program": "dft", "run_in": "HSEsol", "as_run": ["The DFT code strained the relaxed crystal in HSEsol. Its stresses are corrected for a coarse k-mesh by runs of r²SCAN. r²SCAN has next to no gap there, so that correction is rough. In our tests of HSE06 on six metals, a third fewer k-points along each axis of the coarse mesh moved the bulk modulus by up to 1% and the shear modulus by up to 17%."], "by_quantity": ["elastic constant C₁₁, elastic constant C₁₂, elastic constant C₁₃, elastic constant C₃₃, elastic constant C₄₄, elastic constant C₆₆: HSEsol; perhaps far from converged in the k-mesh; in the model cell's axes, which needn't be the real crystal's", "isotropic Poisson's ratio, isotropic shear modulus, isotropic Young's modulus: HSEsol; perhaps far from converged in the k-mesh"], "in_general": "The crystal is strained slightly along each independent direction, in the hybrid that relaxed it and its own magnetic order. Each cell's atoms are relaxed on a coarse k-mesh, and r²SCAN's change of stress on a fine one corrects for that, except in a magnetic or correlated insulator, or where a strain nearly closes r²SCAN's gap. The moduli are Hill's means at 0 K. The DFT code relaxes the crystal and each strained cell's atoms, and gives the stresses. Our own scripts combine them and fit the constants.", "caveats": ["A hybrid's shear constants of a metal may be far from converged on this k-mesh, and any instability may be the mesh's. In one test in PBE0, C₁₁ − C₁₂ ran from −29 to +86 GPa over five meshes.", "Those differ slightly, which adds to the error of any difference between the runs, and can by itself fail a check.", "The compound usually called WB₄ is really about WB₄.₂, with triangles of B in place of a third of the W on one site, at random. This is an ordered model of it. Stoichiometric WB₄, made under high pressure, is calculated apart."]}, "structure": {"cell": {"a": 8.921, "c": 6.291}, "sites": [["W", "2a", 0, 0, 0.25], ["W", "2c", "1/3", "2/3", 0.25], ["W", "6h", -0.002, 0.3348, 0.25], ["B", "6h", 0.5473, 0.3356, 0.25], ["B", "12i", 0.1105, 0.2224, 0.0019], ["B", "12i", 0.1109, 0.554, -0.0044], ["B", "12i", 0.2197, 0.4439, -0.0031]], "relaxed_in": "HSEsol", "starting_structure": "a guess, made by ordering the partly filled sites of the structure that Lech et al. measured in 2015"}, "values": {"bulk_modulus_in_GPa": 311, "shear_modulus_in_GPa": 271, "Young's_modulus_in_GPa": 630}, "notes_on_the_results": {"notes": ["The DFT code strained the relaxed crystal in HSEsol. Its stresses are corrected for a coarse k-mesh by runs of r²SCAN. r²SCAN has next to no gap there, so that correction is rough. In our tests of HSE06 on six metals, a third fewer k-points along each axis of the coarse mesh moved the bulk modulus by up to 1% and the shear modulus by up to 17%.", "Elastic constants in GPa (atoms relaxed under strains of about 2%, x along a and y in the plane of a and b): C₁₁ = 674, C₁₂ = 115, C₁₃ = 156, C₃₃ = 595, C₄₄ = 289.", "A polycrystal, by Hill's mean: bulk modulus 311 GPa, shear modulus 271 GPa, Young's modulus 630 GPa, Poisson's ratio 0.16.", "Held at HSEsol's lattice and not its own, and with its atoms relaxed, r²SCAN gives a bulk modulus of 316 GPa and a shear modulus of 267 GPa."]}, "run_times": {"this_calculation": ["r²SCAN relaxation in a fixed cell for the elastic constants, 5 runs (52 atoms, 324 k-points): from 56 s (5 steps) to 16 min (6 steps) on 16 vCPUs, summing to 25 min.", "HSEsol relaxation in a fixed cell for the elastic constants, 4 runs (52 atoms, 12 k-points): from 3.4 min (5 steps) to 12 min (7 steps) on 16 vCPUs, summing to 26 min.", "r²SCAN single point for the elastic constants, 4 runs (52 atoms, 12 k-points): 12 to 20 s each on 4 vCPUs (Intel Xeon), summing to 62 s.", "r²SCAN single point for the elastic constants, 4 runs (52 atoms, 324 k-points): 25 to 57 s each on 16 vCPUs, summing to 2.8 min.", "Together these used 14 vCPU-hours."]}}